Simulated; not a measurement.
{"formula": "MgCr2O4", "space_group": "Fd-3m", "property": "surface energy and band edges", "of": {"face": "(1 0 0)", "terminations": ["2 O, with 2 Cr at 0.10 Å beneath it as cut", "Mg, with 2 O at 0.95 Å beneath it as cut"]}, "method": {"name": "r²SCAN+U (U = 1 eV on Cr) on a slab", "program": "dft"}, "notes": ["The cut breaks 11.5 Cr–O (2.00 Å) and 5.8 Mg–O (1.97 Å) bonds per nm², for the two new faces together.", "The slab's two sides differ, so its energy and stress are their means, and any pair of numbers is in the order of the terminations.", "With a U, the d or f electrons at a face may have several states, and no other was sought.", "The slab is bare and stoichiometric. A learned potential (PET-OMat) chose its cut.", "The remaining notes are on the crystal's structure and ground state.", "In our tests on oxides, the gap in r²SCAN with a U missed measured ones by 0.5 eV on average, and was about as often too wide as too narrow.", "r²SCAN+U can choose the wrong magnetic order, or give one to a crystal that really has none."], "caution": "Some of these results are doubtful; see the notes after them.", "structure": {"origin_choice": 2, "cell": {"a": 8.346}, "sites": [["Mg", "8a", 0.125, 0.125, 0.125], ["Cr", "16d", 0.5, 0.5, 0.5], ["O", "32e", 0.261, 0.261, 0.261]], "relaxed_in": "r²SCAN+U (U = 1 eV on Cr)", "starting_structure": "a measured one from the Crystallography Open Database", "slab": {"atoms": 84, "thickness_A": 25.1, "surface_cell": {"a": 5.89, "b": 5.89, "gamma": 90.0}}}, "values": {"mean_surface_energy_J_per_m2": null, "ionisation_energy_eV": null, "electron_affinity_eV": null}, "ground_state": {"method": "r²SCAN+U", "program": "dft", "energy_above_hull_meV_per_atom": 0, "magnetic_order": "antiferromagnetic"}, "notes_on_the_results": {"notes": ["As cut, the slab has an electric field inside, from a polar cut or from charge that passes between its sides, and it wasn't relaxed. Another termination of this face needn't have one. Such a field tilts a slab's levels, and makes its energy depend on its thickness. So its figures are unreliable, and none is given as a value.", "The remaining notes are on the crystal's structure and ground state.", "In its magnetic order, a distortion strains the crystal by up to 0.3% and shifts atoms by up to 0.01 Å, which is averaged out in the structure that is given."], "on_the_method": {"known_error": "None applies, since it gives no value."}}, "run_times": {"this_property": ["The learned potential PET-OMat, first guess at the structure, which DFT may not use (28 atoms): 11 s on 4 vCPUs (AMD EPYC).", "The learned potential PET-OMat, screening and relaxations of candidate slabs, 4 runs: from 85 s (at most 96 atoms, 1 face) to 6.5 min (at most 200 atoms, 4 faces) on 16 vCPUs, summing to 12 min.", "r²SCAN+U single point, 14 runs (spin-polarised): from 21 s (28 atoms, 105 k-points) to 10 min (140 atoms, 15 k-points, cell with vacuum) on 16 vCPUs (AMD EPYC), summing to 32 min.", "r²SCAN+U single point, 3 runs (28 atoms, spin-polarised): from 21 s (48 k-points) to 31 s (40 k-points) on 4 vCPUs (AMD EPYC), summing to 80 s.", "r²SCAN+U single point, 2 runs (spin-polarised, cell with vacuum): 14 min (84 atoms, 100 k-points) and 14 min (140 atoms, 60 k-points) on 32 vCPUs (AMD EPYC).", "r²SCAN+U relaxation in a fixed cell, 6 runs (spin-polarised, cell with vacuum): from 56 s (56 atoms, 6 k-points, 6 steps) to 13 min (140 atoms, 12 k-points, 8 steps) on 16 vCPUs, summing to 27 min.", "r²SCAN+U single point with band energies, 3 runs (spin-polarised, cell with vacuum): from 5.5 min (84 atoms, 12 k-points, bands at 22 k-points) to 32 min (140 atoms, 15 k-points, bands at 22 k-points) on 16 vCPUs, summing to 44 min.", "r²SCAN+U single point with band energies (28 atoms, 32 k-points, bands at 1 k-point, spin-polarised): 18 s on 4 vCPUs (AMD EPYC).", "HSE06 single point (28 atoms, 32 k-points, spin-polarised): 46 s on 16 vCPUs (Intel Xeon).", "HSE06 single point (84 atoms, 6 k-points, spin-polarised, cell with vacuum): 81 min on 32 vCPUs (AMD EPYC).", "HSE06 single point, 2 runs (56 atoms, spin-polarised, cell with vacuum): 46 min (6 k-points) and 46 min (9 k-points) on 16 vCPUs (AMD EPYC).", "Together these used 114 vCPU-hours.", "These runs were for 5 cuts of its faces together."]}}